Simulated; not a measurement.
{"formula": "TlCuZrS3", "space_group": "Cmcm", "property": "Seebeck coefficient against doping and temperature", "of": {"carriers": "holes"}, "method": {"name": "Boltzmann equation at a constant relaxation time, on HSE06's bands with spin–orbit coupling, as our own script fitted them to its levels and r²SCAN's", "program": "The DFT code and BoltzTraP2 26.3.1", "known_error": "In our tests on 16 doped crystals with gaps under 1 eV in r²SCAN, it missed 66 measured coefficients by 20 μV/K in the median, and nine in ten by under 70."}, "notes": ["BoltzTraP2 interpolated the bands from 308 k-points that symmetry leaves distinct, and misses further points near the edges by about 1 meV.", "Each mass is that of one parabolic band with as many holes and the same conductivity or Seebeck coefficient.", "While one sign of carrier conducts, the coefficient depends on how the relaxation time changes with energy, and not on its length. The second set of values has scattering in proportion to the density of states, which in doped crystals missed measurements by more, nearly always falling short, and sometimes had the wrong sign.", "Doping only moves the Fermi level in the static crystal's bands, which is crude at 10²¹ per cm³. Phonon drag and polarons are left out, and whether the crystal can be so doped or so heated isn't calculated.", "The remaining notes are on the crystal's structure and ground state.", "r²SCAN puts Cu's and Ag's filled d levels too high, so such a compound's gap is typically 0.6 to 1.1 eV too narrow, and can close."], "caution": "Some of these results are doubtful; see the notes after them.", "values": {"net_doping_per_cm3": [1e+18, 1e+19, 1e+20, 1e+21], "seebeck_coefficient_microvolt_per_K": {"300 K": [534, 336, 148, 58], "600 K": [629, 432, 241, 102], "900 K": [694, 497, 303, 138]}, "seebeck_coefficient_with_scattering_by_density_of_states_microvolt_per_K": {"300 K": [495, 299, 117, 24], "600 K": [572, 375, 181, 43], "900 K": [624, 427, 232, 72]}, "seebeck_coefficient_by_axis_microvolt_per_K": {"a": {"300 K": [530, 332, 143, 49], "600 K": [617, 420, 228, 92], "900 K": [680, 483, 290, 130]}, "b": {"300 K": [591, 405, 337, 105], "600 K": [815, 617, 413, 142], "900 K": [807, 608, 405, 175]}, "c": {"300 K": [542, 344, 156, 61], "600 K": [641, 443, 252, 108], "900 K": [706, 508, 313, 143]}}, "conductivity_over_relaxation_time_1e18_per_ohm_m_s": {"300 K": [0.038, 0.38, 3.5, 27], "600 K": [0.032, 0.32, 3.1, 26], "900 K": [0.029, 0.28, 2.8, 24]}, "conductivity_over_relaxation_time_by_axis_1e18_per_ohm_m_s": {"a": {"300 K": [0.078, 0.78, 7.1, 44], "600 K": [0.062, 0.62, 5.8, 42], "900 K": [0.051, 0.51, 4.9, 39]}, "b": {"300 K": [0.00057, 0.0056, 0.051, 6.2], "600 K": [0.002, 0.02, 0.23, 5.7], "900 K": [0.0035, 0.035, 0.37, 5.3]}, "c": {"300 K": [0.036, 0.36, 3.5, 31], "600 K": [0.033, 0.33, 3.2, 30], "900 K": [0.031, 0.31, 3.0, 28]}}, "undoped_seebeck_coefficient_microvolt_per_K": {"900 K": -33}, "undoped_seebeck_coefficient_with_scattering_by_density_of_states_microvolt_per_K": {"900 K": 182}, "undoped_seebeck_coefficient_by_axis_microvolt_per_K": {"a": {"900 K": -272}, "b": {"900 K": 260}, "c": {"900 K": 843}}, "undoped_conductivity_over_relaxation_time_1e18_per_ohm_m_s": {"900 K": 0.00093}, "undoped_conductivity_over_relaxation_time_by_axis_1e18_per_ohm_m_s": {"a": {"900 K": 0.0021}, "b": {"900 K": 9.4e-05}, "c": {"900 K": 0.00055}}, "undoped_carriers_of_each_sign_per_cm3": {"900 K": 1.6e+16}, "fermi_level_below_the_valence_band_top_eV": {"300 K": [-0.1, -0.04, 0.04, 0.21], "600 K": [-0.26, -0.14, -0.01, 0.2], "900 K": [-0.44, -0.26, -0.07, 0.17]}, "conductivity_mass_in_electron_masses": {"300 K": [0.74, 0.74, 0.8, 1.0], "600 K": [0.87, 0.87, 0.91, 1.1], "900 K": [0.99, 0.99, 1.0, 1.2]}, "seebeck_mass_in_electron_masses": {"300 K": [1.4, 1.4, 1.3, 2.0], "600 K": [1.4, 1.4, 1.5, 1.8], "900 K": [1.6, 1.6, 1.6, 1.8]}, "highest_power_factor_over_relaxation_time_1e10_W_per_m_K2_s": {"300 K": 9.3, "600 K": 27, "900 K": 46}, "doping_at_that_power_factor_per_cm3": {"300 K": 9e+20, "600 K": 9e+20, "900 K": 1e+21}, "seebeck_coefficient_at_that_power_factor_microvolt_per_K": {"300 K": 62, "600 K": 110, "900 K": 140}, "with_a_coefficient_of_at_least_100_microvolt_per_K": {"highest_power_factor_over_relaxation_time_1e10_W_per_m_K2_s": {"300 K": 7.8}, "doping_at_that_power_factor_per_cm3": {"300 K": 8e+19}, "seebeck_coefficient_at_that_power_factor_microvolt_per_K": {"300 K": 165}}, "gap_of_these_bands_eV": 1.54}, "structure": {"cell": {"a": 3.732, "b": 14.228, "c": 9.809}, "sites": [["Tl", "4c", 0, 0.2567, 0.25], ["Cu", "4c", 0, 0.5375, 0.25], ["Zr", "4a", 0, 0, 0], ["S", "4c", 0, 0.9394, 0.25], ["S", "8f", 0, 0.3787, 0.5519]], "relaxed_in": "r²SCAN", "starting_structure": "a calculated one from the Materials Project"}, "ground_state": {"method": "r²SCAN", "program": "dft", "energy_above_hull_meV_per_atom": 0, "magnetic_order": "none"}, "notes_on_the_results": {"notes": ["The bands are r²SCAN's, corrected by a fit to HSE06's own levels at 51 k-points. Near the edges the fit misses a point that is left out of it by about 15 meV, on average.", "The bands have a gap of 1.54 eV, against a gap of 0.88 eV in r²SCAN with spin–orbit coupling.", "Within 0.3 eV of their top, the valence bands have maxima at the zone-boundary point k = (0, 1, 0) (one valley), at the zone-boundary point k = (0, 1, 0) (one valley, 0.14 eV lower), at Γ (one valley, 0.21 eV lower) and at the zone-boundary point k = (0, 1, 0) (one valley, 0.28 eV lower). Here k is in the reciprocal axes of the conventional cell. Near the valence band's top the fit misses one of HSE06's own levels by 62 meV, so a valley there may be only the fit's, and the holes' masses and coefficients may be well off. Valleys with a barrier of under 15 meV between them count as one.", "The undoped values hang on the gap, and the coefficient above all on the assumption that electrons and holes have the same relaxation time. At 900 K the two sets disagree even in its sign, so the bands alone don't settle it. At 900 K they hold only for a perfect crystal, since a real one's defects can outnumber so few carriers. At 300 and 600 K the gap is too wide for the sums to give them.", "The values without an axis are for grains of all orientations side by side. It can conduct under 5% as well along b as it does at best, so the coefficient there is of little use.", "The highest power factor is sought among the dopings of 10¹⁷ to 10²¹ per cm³ that give the coefficient the carriers' own sign, and leave the Fermi level within 0.5 eV of the gap. At 300 K its coefficient is under 100 μV/K in size, so the carriers' own conduction of heat would leave a poor thermoelectric."]}, "run_times": {"this_property": ["r²SCAN+SOC single point with band energies, 7 runs (12 atoms, 80 k-points): from 15 s (bands at 34 k-points) to 45 s (bands at 80 k-points) on 16 vCPUs (Intel Xeon), summing to 3.5 min.", "Gaussian-process model of a hybrid's correction to the bands, 4 runs: 1 to 2 s each on 4 vCPUs (AMD EPYC), summing to 6 s.", "HSE06+SOC single point with band energies, 3 runs (12 atoms, 20 k-points, light settings): from 2.4 min (bands at 12 k-points) to 3.3 min (bands at 18 k-points) on 16 vCPUs (Intel Xeon), summing to 8.5 min.", "BoltzTraP2, band interpolation and Boltzmann transport (12 atoms, 11 bands, 308 irreducible k-points): 3 s on 4 vCPUs (AMD EPYC).", "BoltzTraP2, band interpolation and search for valleys (12 atoms, 11 bands, 308 irreducible k-points): 2 s on 4 vCPUs (AMD EPYC).", "Together these used 3.2 vCPU-hours."]}}